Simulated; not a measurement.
{"formula": "CuNi5S8", "space_group": "F-43m", "property": "orbital make-up of the electronic states", "method": {"name": "r²SCAN, with Löwdin's projections of the states", "program": "our DFT code", "known_error": "In our tests on 61 crystals, our DFT code and VASP agreed within 0.05 eV on a centre and 1 point on a share nine times in ten, but another choice of orbitals often changes a share by 10 to 60% of itself, and typically moves a centre by 0.1 eV, or by 0.3 for an early metal's d and 0.7 for a metal's p."}, "notes": ["Our DFT code projects the states on free atoms' orbitals, made orthogonal by Löwdin's method, and our own script averages over energy, so counts and shares are approximate.", "A shell's centre is the mean energy of the middle 80% of its filled states, over all its element's atoms, and its marks are the means around their 10% and 90% points. Its count includes its share of the bonds, so a formally empty shell has one too.", "Energies are from the Fermi level, and states are counted down to −12 eV, or −17 for S 3p. A shell may have gaps between its marks, so its centre is a mean and needn't be a level. Weight in a distant band can pull a mark far out, and the centre too.", "Densities of states are of both spins, and are converged to about 5%, except beside narrow peaks and in dips. Those at the Fermi level are averaged over about 0.1 eV, so beside a steep edge they take in its tail.", "The rest of the states lies in shells that aren't named, such as most elements' outer s, or in no orbital, as between the atoms. Most metals' empty p shells aren't projected on, so their neighbours' counts and shares take in part of that weight.", "The remaining notes are on the crystal's structure and ground state.", "Without a U, r²SCAN can turn an insulating sulfide or selenide with moments into a metal, as r²SCAN did GaV₄S₈ in our tests, though most such metals had no gap in HSE06 either.", "r²SCAN can give a metal moments that are too large, or that the real one lacks, and can choose the wrong order."], "values": {"filled_shells": {"Cu 3d": {"electrons_per_atom": 9.6, "centre_eV": -3.07, "lower_mark_eV": -4.9, "upper_mark_eV": -1.6}, "Ni 3d": {"electrons_per_atom": 8.5, "centre_eV": -2.91, "lower_mark_eV": -5.1, "upper_mark_eV": -1.3}, "S 3p": {"electrons_per_atom": 4.6, "centre_eV": -4.31, "lower_mark_eV": -6.6, "upper_mark_eV": -1.2}}, "states_at_the_fermi_level_per_eV_per_atom": 0.48, "mean_states_per_eV_per_atom_in_ranges_from_the_fermi_level": {"−1.5 to 0 eV": 0.49, "−0.3 to 0 eV": 0.38, "0 to 0.3 eV": 0.54, "0 to 1.5 eV": 0.66}, "shares_at_the_fermi_level_percent": {"S 3p": 52, "Ni 3d": 38, "Cu 3d": 4, "the rest": 5}, "states_at_the_fermi_level_per_eV_per_atom_of_its_element": {"Cu 3d": 0.3, "Ni 3d": 0.51, "S 3p": 0.44}}, "structure": {"cell": {"a": 9.487}, "sites": [["Cu", "4a", 0, 0, 0], ["Ni", "4c", 0.25, 0.25, 0.25], ["Ni", "16e", 0.6249, 0.6249, 0.6249], ["S", "16e", 0.3836, 0.3836, 0.3836], ["S", "16e", 0.8644, 0.8644, 0.8644]], "relaxed_in": "r²SCAN", "starting_structure": "a calculated one from the Alexandria database"}, "ground_state": {"method": "r²SCAN", "program": "our DFT code", "energy_above_hull_meV_per_atom": 4, "magnetic_order": "ferrimagnetic"}, "notes_on_the_results": {"notes": ["Within 1.5 eV of the Fermi level the density of states, per eV and atom and averaged over about 0.1 eV, is highest (0.86) at +0.80 eV. It stays above half of that from −0.03 to +1.38 eV. Within 1.5 eV of the Fermi level it is lowest (0.33) at −0.15 eV."]}, "run_times": {"this_property": ["Our DFT code, r²SCAN single point with density of states (14 atoms, 7×7×7 k-mesh, 12×12×12 k-mesh for the density of states, spin-polarised): 51 s on 16 vCPUs (AMD EPYC)."]}}